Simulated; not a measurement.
{"formula": "Sc4FeAl3", "space_group": "P4/mmm", "property": "magnetic ground state among collinear orders", "method": {"name": "r²SCAN", "program": "dft", "known_error": "On metals of V to Ni other than oxides and halides in our tests, it told rightly whether a magnet has a net moment or is an antiferromagnet in 82 of 96, made strong magnets' net moments 14% too large on average, and gave moments to 13 of 22 that have no magnetic order. Its competing phases and elements may have used any of our builds. Put on one zero, their energies agreed within 0.13 meV per atom in nine of ten, but about one magnetic run in fifty ended in another state."}, "notes": ["The moments are spins alone, and a site's is that within a sphere whose radius is about 0.4 of its atom's shortest bond.", "A label such as Sc1 counts that element's sites, in the structure's order.", "Moments that are too large can reverse the polarisation's sign, as they do in iron.", "r²SCAN puts the magnetic metals Cr, Fe and Co too low in energy beside many of their compounds, so one that has been made can seem unstable, most of all where that element is among its competing phases.", "In our tests r²SCAN made most magnetic metals' net moments too large, a few by over half. A weak moment can be several times too large, and even a large one may not be real."], "caution": "Some of these results are doubtful; see the notes after them.", "values": {"magnetic_order": "ferromagnetic", "kind_of_order_is_decided_in_this_method": false, "net_moment_μB_per_formula_unit": 1.0, "magnetisation_T": 0.079, "site_moments_μB": {"Sc1": -0.3, "Fe": 2.25}, "spin_polarisation_at_fermi_level_percent": -17, "list_of_orders": [{"order": "spins opposed in none of the Fe–Fe pairs at 3.30 Å, none at 4.67 Å and all at 13.61 Å", "energy_meV_per_magnetic_atom": -0.3}, {"order": "parallel spins", "energy_meV_per_magnetic_atom": 0}, {"order": "spins opposed in none of the Fe–Fe pairs at 3.30 Å, none at 4.67 Å and half at 13.61 Å", "energy_meV_per_magnetic_atom": 2.1}, {"order": "spins opposed in 1/4 of the Fe–Fe pairs at 3.30 Å, half at 4.67 Å and none at 13.61 Å (1.8 μB on Fe)", "energy_meV_per_magnetic_atom": 83}, {"order": "spins opposed in all of the Fe–Fe pairs at 3.30 Å, none at 4.67 Å and none at 13.61 Å (1.0 μB on Fe)", "energy_meV_per_magnetic_atom": 118}]}, "structure": {"cell": {"a": 3.302, "c": 13.607}, "sites": [["Sc", "2g", 0, 0, 0.1094], ["Sc", "2g", 0, 0, 0.3695], ["Fe", "1c", 0.5, 0.5, 0], ["Al", "1d", 0.5, 0.5, 0.5], ["Al", "2h", 0.5, 0.5, 0.2387]], "relaxed_in": "r²SCAN", "starting_structure": "a calculated one from the Alexandria database"}, "ground_state": {"method": "r²SCAN", "program": "dft", "energy_above_hull_meV_per_atom": 35}, "notes_on_the_results": {"notes": ["By their coarse meshes of k-points, the list's energies can be several meV off.", "The polarisation is averaged over about 0.1 eV, and is negative since it favours the minority spin.", "The magnetic order is undecided, since the lowest states are too close to rank with confidence. One of them has opposed spins and no net moment, and the values are for another. The opposed moments on Sc are too small to count in the order's name, and over 0.5 μB they would make it ferrimagnetic.", "This is the lowest state found from 15 collinear starts. The list's distances and energies, per Fe, are from rougher runs with fewer k-points, on the structure relaxed from parallel spins. With the two compared states relaxed and with the full k-points, the best other state lies 1.6 meV per Fe higher. The list leaves out further states, from +103 up."]}}